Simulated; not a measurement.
{"what": "The passage of one H₂ molecule from the gas through graphene with a divacancy whose 4 rim atoms are replaced by N.", "series": ["Gases through graphene with a divacancy whose 4 rim atoms are replaced by N (the gas changes)", "H₂ through openings in graphene (the opening changes)"], "method": "Plane-wave PAW DFT in VASP 6.6.1, with Gaussian smearing of 0.05 eV, and a correction of the energy for the cell's dipole. Structures, and every value that names no other method, are from r²SCAN+rVV10 on a shifted 2×2 k-mesh, at its own lattice constant. Structures, paths and vibrations are on quicker settings (450 eV, coarser grids and softer datasets), and the values under energies are single points at 500 eV. At each minimum and top the next lower total moment was tried too. So was the next higher, if the free guest and the empty sheet have that much, if moments were opposed, or if the gap for turning a spin was under 1.2 eV. Where a low-lying state had two or more unpaired electrons on separate atoms, one start with those opposed was tried as well. The values of HSE06+D3(BJ), rev-vdW-DF2, RPBE+D3(0) are single points at those structures, from r²SCAN+rVV10's lowest spin state and any of another total within 0.4 eV, and not their own minima or saddles. D3 is added by the library dftd3, with no three-body term. Each value under energies includes the change that r²SCAN+rVV10 gave on a shifted 4×4 k-mesh. The periodic cell is neutral, with one guest, and the sheet free-standing, with no substrate or field. Spin is collinear, with no spin–orbit coupling. Energies are static, with no zero-point or thermal terms, except where they say so.", "search": "The learned potential PET-MAD-S 1.6 proposed the structures. It relaxed the gas from 36 random places and turns within the sheet, each at a fixed height and within 2.1 Å of the defect's middle, and from ten above it. From 0 of the lowest of those in which the gas and the sheet stayed whole, it pulled the gas out to both sides, which gave no whole way through. For its well, r²SCAN+rVV10 also relaxed the gas from just over that middle, in two turns. Minima were relaxed in r²SCAN+rVV10 with every atom free and the cell fixed. No way was tried on which the gas comes out in pieces or changes atoms with the sheet, and reactions weren't searched for, so a lower route or minimum may exist.", "lab_check": "This kind missed four of its five marks against measurements, in r²SCAN+rVV10, one of them only for want of two rates. The barriers out of bilayer silica's cage for Ar, Kr and Xe are 1% under, 11% over and 22% over those that we infer from release temperatures on Ru (Zhong et al., Adv. Funct. Mater. 29, 1806583), so their rise from Ar to Xe is 57% too steep. Ten wells on graphene are 19% deeper in all than values scaled from graphite's, and neon's twice as deep. Three wells' heights are within 4%. Of twelve measured limits on rates through perfect sheets, ten are met, and for two we have no rate. We found no measured barrier for a known vacancy, boundary or hole, so those are unchecked.", "known_errors": "The search can miss a lower path or minimum. Eight random cases were searched again, harder and from another seed: seven gave the same within 2 meV, and one a top 16% higher. In cells 1.8 times as large, three cases on graphene and h-BN had tops and wells within 7%. The other functionals are at the main one's lattice constant, so part of their spread is strain. In graphene and h-BN, RPBE gains about 0.8 eV for each Å by which the sheet's bonds lengthen in all, which can be most of a low barrier, and rev-vdW-DF2 a third of that. On the chalcogenides that turns the relaxations' noise into up to 0.01 eV, or all of helium's well. ", "definitions": "Energies count from the free, relaxed gas and the empty sheet, unless they say otherwise. The path runs from above the sheet to below it. A height is that of the gas's centre of mass over the sheet's middle plane, as that lies about the opening. A well is a minimum in which the gas is whole, and none of its atoms lies within 1.2 times their covalent radii's sum of one of the sheet's. A minimum that fails that test counts as bonded, but for a noble gas's. The energy that is simply called the well's is that of the lowest before the path's first hump, or where the faces are alike, of any deeper one after its last, whose mirror image would come first. One within the opening is any between the first and last humps, and can lie outside the sheet. The contacts are the shortest, and the tightest for the atoms' covalent radii, and needn't be whole shells. An element's widening is the mean move, away from the gas and within the sheet's plane, of its atom that is nearest to the gas and any up to 0.3 Å further. A tilt is the angle of the molecule's axis from the upward normal.", "empty_sheet": {"cell": "C66N4", "lattice_constant_A": 2.456, "faces_are_alike": true, "widest_straight_channel_radius_to_the_nuclei_A": 1.91, "buckling_A": 0.31, "cell_moment_muB": 0, "about": "It was relaxed from the lowest form that an earlier search, in our DFT code, had found from starts near the plain cut. One whose atoms have hopped to other sites could be lower.", "largest_move_as_the_opening_relaxed_A": 0.17}, "free_gas": {"bonds_A": ["H–H 0.742"], "moment_muB": 0}, "outcome": "There is no barrier to give, as the learned potential found no way on which the gas came through whole and left the sheet's atoms in their places. DFT didn't test that. The search met a minimum in which the gas has broken, 3.17 eV under the free gas in r²SCAN+rVV10, which includes any change in the sheet's own form. The barrier to that wasn't calculated.", "energies": {"well_over_the_free_gas_eV": {"r²SCAN+rVV10": -0.104, "HSE06+D3(BJ)": -0.108, "rev-vdW-DF2": -0.103, "RPBE+D3(0)": -0.116}, "bonded_minimum_over_the_free_gas_eV": {"r²SCAN+rVV10": -3.17, "HSE06+D3(BJ)": -3.23, "rev-vdW-DF2": -3.06, "RPBE+D3(0)": -2.87}}, "agreement": {"well_over_the_free_gas": "The 4 functionals span 0.013 eV (13% of r²SCAN+rVV10's value), and agree on the sign."}, "well": {"height_A": 2.36, "from_the_axis_A": 0.31, "tilt_degrees": 15, "own_bonds_A": ["H–H 0.748"], "closest_contacts_A": ["H to N 2.76", "H to N 2.77", "H to N 2.80", "H to N 2.81", "H to C 3.18", "H to C 3.18"], "bader_charge_e": 0.0, "largest_move_of_a_sheet_atom_A": 0.01, "cell_moment_muB": 0}, "bonded_minimum": {"height_A": 0.0, "from_the_axis_A": 0.0, "tilt_degrees": 90, "own_bonds_A": ["H–H 2.116"], "closest_contacts_A": ["H to N 1.04", "H to N 1.04"], "bader_charge_e": 1.13, "largest_move_of_a_sheet_atom_A": 0.16, "cell_moment_muB": 0}, "structures": {"about": "Cartesian positions in Å, from r²SCAN+rVV10, of the guest and then of 24 of the sheet's atoms about its way.", "cell": [[14.737, 0.0, 0.0], [-7.368, 12.762, 0.0], [0.0, 0.0, 14.0]], "empty": ["C -1.75 2.47 -0.07", "N -0.57 1.83 -0.16", "C -1.82 3.90 -0.04", "C 1.82 -3.90 0.04", "N 0.57 -1.83 0.15", "C 1.75 -2.47 0.07", "N 1.87 0.42 -0.16", "C 3.02 -0.28 -0.07", "C 0.58 2.49 -0.13", "C 1.87 1.75 -0.13", "C -0.60 4.62 -0.05", "C 0.62 3.92 -0.06", "C 2.99 -1.72 0.00", "C 4.29 0.38 -0.04", "C 3.08 2.50 -0.06", "C 4.31 1.79 -0.05", "C -4.29 -0.38 0.04", "C -3.08 -2.50 0.06", "C -3.02 0.28 0.07", "N -1.87 -0.42 0.15", "C -2.99 1.73 0.00", "C -0.62 -3.92 0.06", "C -1.87 -1.75 0.13", "C -0.58 -2.49 0.13"], "well": ["H 0.10 0.19 2.00", "H 0.19 0.36 2.72", "C -1.75 2.47 -0.07", "N -0.57 1.83 -0.17", "C -1.82 3.90 -0.05", "C 1.82 -3.90 0.05", "N 0.57 -1.83 0.16", "C 1.75 -2.47 0.07", "N 1.87 0.42 -0.17", "C 3.02 -0.28 -0.07", "C 0.58 2.49 -0.14", "C 1.87 1.75 -0.14", "C -0.60 4.62 -0.05", "C 0.62 3.92 -0.07", "C 2.99 -1.72 0.00", "C 4.29 0.38 -0.05", "C 3.08 2.50 -0.07", "C 4.31 1.79 -0.05", "C -4.29 -0.38 0.05", "C -3.08 -2.50 0.07", "C -3.02 0.28 0.07", "N -1.87 -0.42 0.16", "C -2.99 1.72 0.00", "C -0.62 -3.92 0.07", "C -1.87 -1.75 0.13", "C -0.58 -2.49 0.13"], "bonded_minimum": ["H 1.04 -0.18 0.00", "H -1.04 0.18 0.00", "C -1.76 2.47 0.00", "N -0.58 1.80 0.00", "C -1.82 3.90 0.00", "C 1.82 -3.90 0.00", "N 0.58 -1.80 0.00", "C 1.76 -2.47 0.00", "N 1.90 0.42 0.00", "C 3.05 -0.32 0.00", "C 0.59 2.49 0.00", "C 1.85 1.79 0.00", "C -0.61 4.62 0.00", "C 0.62 3.91 0.00", "C 3.01 -1.74 0.00", "C 4.29 0.37 0.00", "C 3.06 2.50 0.00", "C 4.30 1.78 0.00", "C -4.29 -0.37 0.00", "C -3.06 -2.50 0.00", "C -3.05 0.32 0.00", "N -1.90 -0.42 0.00", "C -3.01 1.74 0.00", "C -0.62 -3.91 0.00", "C -1.85 -1.79 0.00", "C -0.59 -2.49 0.00"]}, "run_times": ["r²SCAN+rVV10 relaxations of the perfect sheet's unit in VASP, at eight lattice constants (2 atoms): 292 s on 8 vCPUs (AMD EPYC).", "r²SCAN+rVV10 relaxation in VASP, with any trials of other spin states, 6 runs (70 to 72 atoms): 997 to 5,216 s each on 16 vCPUs (AMD EPYC, Intel Xeon).", "r²SCAN+rVV10 relaxation in VASP, with any trials of other spin states (2 atoms): 126 s on 8 vCPUs (AMD EPYC).", "a search for resting places and paths, by the learned potential PET-MAD-S 1.6 (72 atoms): 228 s on 8 vCPUs (AMD EPYC).", "single points in VASP, with any trials of other spin states, by r²SCAN+rVV10, rev-vdW-DF2, RPBE+D3(0), 3 runs (70 to 72 atoms): 3,377 to 4,360 s each on 16 vCPUs (AMD EPYC, Intel Xeon).", "single points in VASP, with any trials of other spin states, by r²SCAN+rVV10, HSE06+D3(BJ), 3 runs (70 to 72 atoms): 1,982 to 2,171 s each on 32 vCPUs (AMD EPYC, Intel Xeon).", "the guest's vibrations by finite differences, in r²SCAN+rVV10, in VASP (2 atoms): 444 s on 8 vCPUs (Intel Xeon).", "single points in VASP, with any trials of other spin states, by r²SCAN+rVV10, rev-vdW-DF2, RPBE+D3(0) (2 atoms): 145 s on 8 vCPUs (Intel Xeon).", "single points in VASP, with any trials of other spin states, by r²SCAN+rVV10, HSE06+D3(BJ) (2 atoms): 103 s on 8 vCPUs (Intel Xeon).", "single points in VASP, with any trials of other spin states, by r²SCAN+rVV10 (2 atoms): 59 s on 8 vCPUs (Intel Xeon)."]}